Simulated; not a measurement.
{"formula": "Cu3SeS", "space_group": "Ama2", "property": "relaxed structure and formation energy", "method": {"name": "r²SCAN", "program": "dft", "known_error": "On compounds other than oxides and halides in our tests, it missed measured formation enthalpies by 0.06 eV per atom and volumes by 1.6% on average. Its competing phases and elements may have used any of our builds. Put on one zero, their energies agreed within 0.13 meV per atom in nine of ten, but about one magnetic run in fifty ended in another state."}, "notes": ["A learned potential took the relaxation's first steps, and DFT finished it. No distortion of lower symmetry was looked for, except any that an order of spins or orbitals brings, so the crystal may be unstable against one.", "The hull is built from a list of measured and predicted phases of these elements, in the same method. Most of those were relaxed by a learned potential and then loosely by DFT, which in a few left the potential's cell as it was.", "In our tests the cohesive energies of 22 transition metals missed by 0.4 eV per atom on average, and a compound carries its elements' errors in proportion.", "The states at the Fermi level are averaged over about 0.1 eV.", "A label such as Cu1 counts that element's sites, in the structure's order.", "The formation energy is relative to fcc Cu, trigonal Se and orthorhombic S₈.", "Our list of phases has no other structure of this formula, so none was compared."], "structure": {"cell": {"a": 3.93, "b": 18.682, "c": 5.589}, "sites": [["Cu", "4b", 0.25, 0.0373, 0], ["Cu", "4b", 0.25, 0.3073, 0.2655], ["Cu", "4b", 0.25, 0.3501, 0.8391], ["Se", "4b", 0.25, 0.2017, 0.5063], ["S", "4b", 0.25, 0.4089, 0.4998]], "relaxed_in": "r²SCAN", "before_relaxation": {"source": "a calculated one from the Alexandria database", "space_group": "Ama2", "cell": {"a": 3.943, "b": 19.084, "c": 5.625}, "sites": [["Cu", "4b", 0.25, 0.0374, 0], ["Cu", "4b", 0.25, 0.3091, 0.265], ["Cu", "4b", 0.25, 0.3486, 0.832], ["Se", "4b", 0.25, 0.204, 0.5037], ["S", "4b", 0.25, 0.4094, 0.498]]}}, "values": {"formation_energy_eV_per_atom": -0.144, "energy_above_hull_meV_per_atom": 86, "cohesive_energy_eV_per_atom": 3.58, "band_gap_eV": 0.0, "states_at_fermi_level_per_eV_per_atom": 0.5, "unenhanced_sommerfeld_coefficient_mJ_per_K2_per_mol_of_atoms": 1.19, "density_g_per_cm3": 4.88, "volume_Å3_per_atom": 20.52, "magnetic_order": "none", "dimensions_of_bonding": 3, "is_polar": true, "nearest_neighbours_Å": {"Cu–S": 2.19, "Cu–Se": 2.38}, "neighbours": {"Cu1": "3 S (2 at 2.21 and 1 at 2.40 Å) and 2 Cu at 2.41 Å [CuS₃, flat, with angles of 117 and 126°]", "Cu2": "1 S at 2.31 Å, 3 Se (1 at 2.39 and 2 at 2.45 Å) and 1 Cu at 2.51 Å [CuSSe₃ tetrahedron, angles 106 to 113°]", "Cu3": "1 S at 2.19 Å, 3 Se (2 at 2.38 and 1 at 3.34 Å) and 1 Cu at 2.51 Å [CuSSe₃, all to one side, with angles of 83, 86, 111 and 123°; 1 more Cu at 3.30 Å]", "Se": "6 Cu (5 at 2.38 to 2.45 and 1 at 3.34 Å)", "S": "5 Cu at 2.19 to 2.40 Å"}, "lowest_mixture_of_other_formulas": [{"formula": "Cu3S2", "space_group": "P-42_1m", "share_of_atoms": 0.5, "formation_energy_eV_per_atom": -0.267, "structure_is_by_analogy": true}, {"formula": "Cu3Se2", "space_group": "P-42_1m", "share_of_atoms": 0.5, "formation_energy_eV_per_atom": -0.191, "structure_is_from": "the Materials Project"}], "energy_above_that_mixture_meV_per_atom": 86}, "notes_on_the_results": {"notes": ["Through its 3 S, Cu1 shares edges with 2 Cu, and corners with 8 Cu (Cu–S–Cu 103 to 145°). Through their 3 Se and 1 S, Cu2 and Cu3 each share edges with 4 Cu, and corners with 11 Cu (Cu–S/Se–Cu 103 to 150°).", "No lower state came from starting with parallel or opposed spins."]}, "run_times": {"relaxation_and_ground_state": ["The learned potential PET-MAD, first guess at the structure, which DFT may not use (10 atoms): 12 s on 4 vCPUs (Intel Xeon).", "r²SCAN single point, 8 runs (10 atoms): from 24 s (48 k-points, spin-polarised) to 62 s (432 k-points) on 4 vCPUs (Intel Xeon), summing to 5.9 min.", "r²SCAN single point, 4 runs (spin-polarised, light settings): from 19 s (10 atoms, 200 k-points) to 1.8 min (20 atoms, 100 k-points) on 16 vCPUs (Intel Xeon), summing to 2.8 min.", "r²SCAN relaxation (10 atoms, 192 k-points, 5 steps): 16 s on 16 vCPUs (Intel Xeon).", "r²SCAN single point with band energies (10 atoms, 240 k-points, bands at 187 k-points): 31 s on 16 vCPUs (Intel Xeon).", "Together these used 82 vCPU-minutes."]}}